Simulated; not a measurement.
{"material": "amorphous SiO₂/largely crystalline HfO₂ with an oxide layer of 50% Be and 50% Ti", "family": "dipole layers between amorphous silica and largely crystalline hafnia", "design": {"dopant": "Ti", "codopant": "Be", "share": 50}, "added_cations_1e14_per_cm2": {"Be": 3.63, "Ti": 3.63}, "method": "Learned potentials made this structure. NEP89 quenched the two films, and PET-MAD relaxed them, and then, with every mass set to 25 u, melted the middle of the stack at 5000 K, held it at 3200 K for 4.5 ps, cooled it to 1400 K in 9 ps and then to 100 K, and relaxed it. r²SCAN at 500 eV (PAW, Γ point, dipole correction) then relaxed it for up to 12 steps, towards 0.12 eV/Å. Atoms tagged 0 stayed where the potentials put them, and those tagged 2 moved as one body. The undoped stacks' and crystalline oxides' values were calculated beforehand in the DFT code, with the same PAW files. A threshold shift is the vacuum step of a blank, which is the same stack with a layer of HfO₂, less this stack's.", "check_against_measurements": "This method missed its check: for six elements, differences between mean shifts were 0.32 V off, where 0.25 was allowed and predicting no change gives 0.44. That supports a large change's direction, and not its size. The other quantities are unchecked. No measured shift was compared for Be. Measured with Ti alone, in other stacks: about +0.25 V for 1 nm of its oxide (Maeng et al., Applied Physics Letters 96, 082905, 2010).", "limits": "There is no silicon channel, gate metal or fixed charge, and the layer was put at the interface by hand. The potentials have no explicit long-range electrostatics. PET-MAD's energies favour large dipoles more than r²SCAN's do, so it probably exaggerates differences between layers. The slab's free faces can set its gap. The melt's height is fixed by an assumed volume for each oxide, which the added thickness mostly repeats.", "note": "This is one small glass. Its step scatters from glass to glass by 0.6 to 1.2 V, depending on the layer, so only the mean of many is a prediction. A state's shares are as the DFT code divides it among the atoms, and another division would give other shares.", "zero_of_the_shifts": "The blank only adds HfO₂ to HfO₂, which should shift nothing, yet its vacuum step lies 0.26 ± 0.05 V from that of the stack with no layer, for an unknown cause. So the zero of these shifts is unsure by about that much, and those from the blank were mostly more negative than the measured ones.", "threshold_shift_of_all_cells_V": {"mean": 0.081, "standard_error": 0.068, "cells": 128, "mean_from_the_stack_with_no_layer": 0.345}, "r2SCAN": {"vacuum_step_hafnia_less_silica_eV": -1.354, "slab_gap_eV": 2.87, "highest_filled_state_shares": {"Si": 0.0, "O": 0.96, "Hf": 0.04, "Ti": 0.0, "Be": 0.0}, "lowest_empty_state_shares": {"Si": 0.01, "O": 0.22, "Hf": 0.06, "Ti": 0.71, "Be": 0.0}, "threshold_shift_V": -0.018, "largest_force_left_eV_per_angstrom": 0.104, "dopants": {"Be": {"effective_coordination_number": 3.08, "oxygen_bond_angstrom": 1.564, "share_of_its_oxygens_on_Si": 0.6, "share_of_its_oxygens_on_Hf": 0.4}, "Ti": {"effective_coordination_number": 4.35, "oxygen_bond_angstrom": 1.874, "share_of_its_oxygens_on_Si": 0.28, "share_of_its_oxygens_on_Hf": 0.78}}, "Si_O_Si_bridges": 42, "oxygens_on_one_Si": 12, "O_O_bonds": 0}, "structure_from_the_learned_potentials": {"cell_angstrom": [10.5, 10.5, 28.0], "elements": "Si Si Si O Si O Si O O O O Si Si Si Si O O Si O Si Si O O Si O Si O O Si O O Si O Si O Si Si O Si Si Si O O O O O O O O Si O O O O Si O O O O O O O O O O O O O O O O O O Hf Hf O O O O O O O O O Hf O O O O O O O O Hf O O O Hf O Hf O O Hf O Hf Hf Hf O O O Hf O O Hf Hf O O Hf O O Hf Hf O O O Hf Hf O O Hf Hf O Hf O O O O Hf Hf O O Hf O O O Ti O Be O O Ti O Be O O Be O O O Ti O O Ti Be", "tags": "10111100011101110101110110100110100001000111000001010100100100000101011121111211211122212221211122121122112222222211222211212111121121211212122111111111111111111111", "positions_angstrom": [[2.645, 7.054, 12.87], [4.583, 10.281, 6.108], [4.415, 6.216, 10.542], [0.666, 1.775, 11.238], [0.18, 8.538, 11.977], [8.2, 3.965, 10.14], [7.96, 3.932, 8.493], [3.571, 0.845, 5.35], [2.392, 4.998, 7.612], [2.874, 2.965, 10.745], [5.644, 6.844, 9.663], [6.632, 6.279, 13.531], [2.43, 1.911, 5.866], [2.321, 1.464, 10.973], [4.517, 3.086, 10.454], [2.792, 0.619, 9.697], [4.439, 0.126, 7.71], [0.332, 5.142, 13.214], [9.932, 1.533, 7.366], [8.392, 5.284, 11.12], [9.663, 0.874, 11.209], [4.03, 6.84, 12.015], [4.771, 2.489, 8.888], [2.529, 8.675, 15.524], [5.206, 2.12, 11.508], [3.667, 1.329, 8.512], [3.054, 6.463, 9.727], [2.744, 3.464, 5.438], [8.448, 7.494, 6.664], [9.899, 7.844, 13.223], [2.963, 0.734, 12.267], [3.612, 7.319, 6.395], [1.787, 5.665, 12.719], [7.721, 10.218, 5.926], [0.664, 5.128, 5.746], [2.115, 6.365, 8.443], [6.062, 6.389, 8.133], [8.558, 1.557, 12.115], [2.249, 4.91, 5.987], [8.604, 1.15, 8.22], [9.87, 1.815, 5.762], [4.821, 4.649, 10.614], [10.312, 8.164, 10.466], [8.544, 6.417, 9.962], [9.361, 3.34, 5.425], [0.924, 1.578, 5.297], [7.606, 2.42, 8.035], [9.434, 7.773, 7.942], [8.337, 8.736, 5.624], [9.85, 7.127, 9.341], [4.711, 6.505, 7.273], [5.787, 0.221, 13.265], [7.852, 10.403, 7.539], [10.251, 10.087, 11.964], [9.651, 4.77, 6.168], [9.295, 4.494, 7.741], [0.624, 6.208, 9.022], [6.132, 10.405, 5.581], [3.072, 6.178, 5.338], [7.186, 5.608, 12.137], [4.128, 8.732, 5.808], [7.008, 7.414, 7.358], [8.808, 6.131, 5.834], [6.715, 4.896, 8.123], [2.352, 7.602, 7.404], [0.929, 8.766, 16.023], [8.712, 0.802, 5.183], [1.766, 8.276, 12.217], [2.51, 1.845, 7.494], [9.145, 0.761, 9.698], [6.363, 7.832, 13.295], [9.764, 5.361, 12.002], [8.8, 1.681, 22.744], [4.058, 6.889, 18.129], [6.916, 8.952, 16.826], [0.159, 5.723, 14.737], [8.712, 10.159, 17.509], [8.769, 3.431, 20.79], [4.685, 1.71, 19.143], [6.143, 1.64, 15.578], [1.115, 8.667, 22.817], [2.929, 9.999, 14.635], [7.805, 5.034, 18.568], [5.72, 7.027, 16.883], [4.924, 5.169, 21.274], [8.803, 8.673, 22.753], [8.767, 10.42, 20.797], [5.656, 9.385, 15.318], [6.044, 3.422, 20.977], [3.554, 1.673, 22.756], [8.772, 6.931, 20.788], [1.059, 3.465, 18.236], [0.799, 6.925, 20.988], [2.269, 2.31, 17.205], [6.385, 4.158, 16.563], [10.227, 5.327, 19.087], [3.555, 8.664, 22.744], [7.513, 6.922, 22.37], [7.694, 7.623, 18.179], [10.179, 5.177, 21.275], [7.88, 6.16, 14.708], [3.774, 0.809, 16.754], [7.508, 3.426, 22.37], [3.52, 6.902, 20.796], [9.229, 3.48, 18.623], [5.299, 3.53, 14.951], [10.18, 8.672, 21.287], [3.514, 10.426, 20.799], [3.515, 3.413, 20.79], [3.553, 5.16, 22.75], [10.18, 1.674, 21.282], [1.113, 1.675, 22.812], [1.11, 5.175, 22.808], [7.511, 10.424, 22.378], [3.931, 10.358, 18.554], [9.572, 6.506, 16.875], [0.792, 3.424, 20.991], [2.264, 10.42, 22.387], [6.364, 8.67, 22.801], [0.793, 10.422, 21.004], [5.502, 3.436, 18.315], [7.84, 0.572, 18.993], [6.358, 5.173, 22.799], [8.408, 8.623, 15.503], [8.8, 5.181, 22.741], [0.775, 5.078, 16.912], [7.382, 5.835, 16.825], [6.165, 10.28, 18.09], [5.436, 5.384, 14.172], [2.263, 6.916, 22.381], [0.307, 9.958, 17.568], [4.555, 8.545, 19.193], [4.923, 1.674, 21.28], [10.24, 8.504, 19.047], [6.361, 1.679, 22.803], [0.601, 1.175, 16.516], [7.35, 2.424, 18.539], [4.931, 8.668, 21.277], [10.258, 2.398, 15.211], [6.039, 10.423, 20.993], [2.806, 7.432, 14.461], [2.264, 3.42, 22.379], [6.045, 6.919, 20.979], [4.884, 5.2, 19.038], [6.844, 3.19, 13.682], [7.347, 1.532, 13.592], [2.341, 6.116, 17.47], [0.69, 2.286, 12.769], [8.677, 1.325, 14.771], [9.726, 1.547, 19.153], [9.438, 7.328, 14.929], [0.156, 3.535, 13.402], [5.975, 9.182, 13.784], [3.376, 8.598, 16.926], [1.55, 3.539, 15.763], [2.264, 0.505, 13.676], [4.048, 3.368, 16.893], [4.11, 2.025, 14.1], [9.451, 3.723, 16.615], [4.771, 0.582, 15.221], [0.997, 1.318, 13.862], [1.94, 0.274, 18.438], [9.234, 6.954, 18.835], [4.581, 1.282, 12.638]]}, "structure_after_r2SCAN": {"cell_angstrom": [10.5, 10.5, 28.0], "elements": "Si Si Si O Si O Si O O O O Si Si Si Si O O Si O Si Si O O Si O Si O O Si O O Si O Si O Si Si O Si Si Si O O O O O O O O Si O O O O Si O O O O O O O O O O O O O O O O O O Hf Hf O O O O O O O O O Hf O O O O O O O O Hf O O O Hf O Hf O O Hf O Hf Hf Hf O O O Hf O O Hf Hf O O Hf O O Hf Hf O O O Hf Hf O O Hf Hf O Hf O O O O Hf Hf O O Hf O O O Ti O Be O O Ti O Be O O Be O O O Ti O O Ti Be", "tags": "10111100011101110101110110100110100001000111000001010100100100000101011121111211211122212221211122121122112222222211222211212111121121211212122111111111111111111111", "positions_angstrom": [[2.74, 7.136, 12.815], [4.583, 10.281, 6.108], [4.439, 6.251, 10.515], [0.759, 1.722, 11.195], [0.288, 8.568, 11.92], [8.227, 3.982, 10.127], [7.96, 3.932, 8.493], [3.571, 0.845, 5.35], [2.392, 4.998, 7.612], [2.933, 2.956, 10.752], [5.667, 6.878, 9.647], [6.779, 6.331, 13.51], [2.43, 1.911, 5.866], [2.417, 1.444, 10.973], [4.565, 3.116, 10.437], [2.826, 0.59, 9.69], [4.439, 0.126, 7.71], [0.467, 5.156, 13.124], [9.932, 1.533, 7.366], [8.464, 5.286, 11.104], [9.73, 0.882, 11.178], [4.127, 6.917, 11.979], [4.771, 2.489, 8.888], [2.721, 8.709, 15.487], [5.319, 2.189, 11.476], [3.667, 1.329, 8.512], [3.059, 6.478, 9.727], [2.744, 3.464, 5.438], [8.448, 7.494, 6.664], [10.069, 7.799, 13.15], [3.124, 0.746, 12.248], [3.612, 7.319, 6.395], [1.882, 5.757, 12.604], [7.721, 10.218, 5.926], [0.664, 5.128, 5.746], [2.115, 6.365, 8.443], [6.062, 6.389, 8.133], [8.716, 1.664, 12.106], [2.249, 4.91, 5.987], [8.604, 1.15, 8.22], [9.87, 1.815, 5.762], [4.836, 4.684, 10.587], [10.452, 8.186, 10.405], [8.595, 6.459, 9.989], [9.361, 3.34, 5.425], [0.924, 1.578, 5.297], [7.606, 2.42, 8.035], [9.434, 7.773, 7.942], [8.337, 8.736, 5.624], [9.891, 7.142, 9.332], [4.711, 6.505, 7.273], [5.964, 0.274, 13.208], [7.852, 10.403, 7.539], [10.242, 10.077, 11.947], [9.651, 4.77, 6.168], [9.295, 4.494, 7.741], [0.623, 6.177, 9.0], [6.132, 10.405, 5.581], [3.072, 6.178, 5.338], [7.271, 5.617, 12.123], [4.128, 8.732, 5.808], [7.008, 7.414, 7.358], [8.808, 6.131, 5.834], [6.715, 4.896, 8.123], [2.352, 7.602, 7.404], [1.143, 8.819, 16.013], [8.712, 0.802, 5.183], [1.887, 8.392, 12.18], [2.51, 1.845, 7.494], [9.156, 0.756, 9.691], [6.543, 7.883, 13.239], [9.851, 5.325, 11.955], [9.125, 1.692, 22.639], [4.334, 6.906, 18.047], [7.149, 8.967, 16.75], [0.327, 5.716, 14.657], [8.954, 10.184, 17.443], [9.094, 3.443, 20.684], [4.989, 1.713, 19.056], [6.337, 1.703, 15.532], [1.44, 8.678, 22.712], [3.114, 10.035, 14.605], [8.134, 5.081, 18.503], [5.981, 7.058, 16.806], [5.249, 5.181, 21.169], [9.128, 8.685, 22.648], [9.092, 10.432, 20.692], [5.88, 9.435, 15.257], [6.369, 3.434, 20.872], [3.879, 1.685, 22.651], [9.098, 6.943, 20.683], [1.291, 3.484, 18.136], [1.124, 6.937, 20.883], [2.503, 2.32, 17.118], [6.632, 4.184, 16.502], [10.534, 5.356, 18.983], [3.88, 8.676, 22.639], [7.838, 6.934, 22.265], [7.976, 7.648, 18.082], [10.505, 5.189, 21.17], [8.054, 6.194, 14.654], [4.018, 0.844, 16.69], [7.833, 3.438, 22.265], [3.846, 6.914, 20.691], [9.532, 3.492, 18.528], [5.466, 3.596, 14.917], [10.505, 8.684, 21.182], [3.839, 10.438, 20.694], [3.84, 3.425, 20.685], [3.878, 5.172, 22.645], [10.505, 1.686, 21.177], [1.438, 1.687, 22.707], [1.435, 5.187, 22.703], [7.836, 10.436, 22.273], [4.2, 10.372, 18.472], [9.832, 6.542, 16.78], [1.117, 3.436, 20.886], [2.59, 10.432, 22.282], [6.689, 8.682, 22.696], [1.118, 10.434, 20.899], [5.774, 3.442, 18.232], [8.091, 0.6, 18.913], [6.684, 5.185, 22.694], [8.63, 8.661, 15.417], [9.125, 5.193, 22.636], [1.041, 5.112, 16.805], [7.643, 5.847, 16.766], [6.425, 10.314, 18.003], [5.577, 5.454, 14.165], [2.588, 6.928, 22.276], [0.542, 10.034, 17.542], [4.86, 8.565, 19.09], [5.248, 1.686, 21.174], [10.526, 8.525, 18.967], [6.686, 1.691, 22.698], [0.823, 1.21, 16.435], [7.644, 2.456, 18.444], [5.256, 8.68, 21.172], [10.469, 2.434, 15.149], [6.364, 10.435, 20.888], [2.921, 7.465, 14.412], [2.589, 3.432, 22.273], [6.37, 6.931, 20.874], [5.192, 5.225, 18.943], [7.012, 3.261, 13.647], [7.515, 1.6, 13.587], [2.632, 6.103, 17.362], [0.789, 2.257, 12.703], [8.851, 1.397, 14.758], [10.02, 1.534, 19.039], [9.633, 7.335, 14.873], [0.369, 3.545, 13.327], [6.161, 9.237, 13.721], [3.61, 8.616, 16.863], [1.795, 3.56, 15.671], [2.414, 0.498, 13.633], [4.29, 3.392, 16.836], [4.302, 2.074, 14.06], [9.69, 3.778, 16.53], [4.986, 0.622, 15.153], [1.133, 1.293, 13.79], [2.205, 0.346, 18.364], [9.512, 6.966, 18.736], [4.737, 1.335, 12.603]]}, "run_times": ["melt and quench of 2 cells with the learned potential PET-MAD, 64 runs (164 atoms): 2,217 to 6,527 s each on 4 vCPUs (AMD EPYC, Intel Xeon).", "r²SCAN relaxation, 128 runs (164 atoms): 104 to 839 s each on 16 vCPUs (AMD EPYC, Intel Xeon).", "HSE06 single point, 4 runs (164 atoms): 380 to 562 s each on 16 vCPUs (AMD EPYC)."]}